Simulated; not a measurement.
{"formula": "BiI3", "space_group": "R-3", "property": "the band gap in the modified Becke–Johnson potential, a semilocal stand-in for a hybrid", "method": {"name": "the mBJ potential, starting from the crystal as relaxed in r²SCAN+rVV10", "program": "VASP 6.6.1", "run_in": "mBJ", "in_general": "Tran and Blaha's potential (2009) is made for gaps. It is self-consistent on the ground state's structure and magnetic order, without spin–orbit coupling. In our tests against measured gaps, it erred by 0.2 eV without bias for 29 common s–p semiconductors, where r²SCAN was 0.55 too low. mBJ averaged 0.7 too low for wide-gap insulators, 0.4 for empty d shells and 1.3 for copper(I). Open d shells can be far off. VASP gives the potential and its levels, and our own scripts find the band edges.", "caveats": ["The authors of mBJ fitted its two parameters to the measured band gaps of 23 solids, and this crystal may have been among them."]}, "structure": {"cell": {"a": 7.55, "c": 20.871}, "sites": [["Bi", "6c", 0, 0, 0.1666], ["I", "18f", 0.0033, 0.3353, 0.9198]], "relaxed_in": "r²SCAN+rVV10", "starting_structure": "a measured one from the Crystallography Open Database"}, "values": {"band_gap_in_mBJ_in_eV": 2.88, "excess_of_the_least_direct_gap_over_the_band_gap_in_mBJ_in_eV": 0}, "notes_on_the_results": {"notes": ["Band gap in mBJ, by VASP, on the structure that r²SCAN+rVV10 gave: 2.88 eV, direct, at a point near k = (0, 0, 1). Here k is in the reciprocal axes of the conventional cell.", "The potential's strength c, which follows from the cell's mean of |∇ρ|/ρ, is 1.25. Becke and Johnson's own potential has c = 1.", "Band gap in r²SCAN+rVV10 itself, by our DFT code in the ground state: 2.72 eV, indirect, from a point near k = (0.09, 0.11, 0.76) to a point near k = (0, 0, 1)."]}, "run_times": {"this_calculation": ["VASP, mBJ ground state and band-edge search (8 atoms, 3×3×3 k-mesh): 2.7 min on 16 vCPUs (AMD EPYC)."]}}